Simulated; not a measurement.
{"formula": "Ni7Ge", "space_group": "P-6m2", "property": "relaxed structure and formation energy", "method": {"name": "r²SCAN", "program": "dft", "known_error": "On magnetic metals in our tests, it missed measured formation enthalpies by 0.08 eV per atom and volumes by 2% on average. Its competing phases and elements may have used one too. Put on one zero, their energies agreed within 0.13 meV per atom in nine of ten, but about one magnetic run in fifty ended in another state."}, "notes": ["A learned potential took the relaxation's first steps, and DFT finished it. No distortion of lower symmetry was looked for, except any that an order of spins or orbitals brings, so the crystal may be unstable against one.", "The hull is built from a list of measured and predicted phases of these elements, in the same method. Most of those were relaxed by a learned potential and then loosely by DFT, which in a few left the potential's cell as it was.", "In our tests the cohesive energies of 22 transition metals missed by 0.4 eV per atom on average, and a compound carries its elements' errors in proportion.", "The states at the Fermi level are averaged over about 0.1 eV.", "A label such as Ni1 counts that element's sites, in the structure's order.", "The formation energy is relative to ferromagnetic fcc Ni and diamond Ge.", "r²SCAN can give a metal moments that are too large, or that the real one lacks, and can choose the wrong order."], "caution": "Some of these results are doubtful; see the notes after them.", "values": {"formation_energy_eV_per_atom": -0.069, "energy_above_hull_meV_per_atom": 53, "cohesive_energy_eV_per_atom": 4.63, "band_gap_eV": 0.0, "states_at_fermi_level_per_eV_per_atom": 1.32, "unenhanced_sommerfeld_coefficient_mJ_per_K2_per_mol_of_atoms": 3.1, "density_g_per_cm3": 9.28, "volume_Å3_per_atom": 10.81, "magnetic_order": "ferromagnetic", "kind_of_order_is_decided_in_this_method": true, "net_moment_μB_per_formula_unit": 3.77, "dimensions_of_bonding": 3, "is_polar": false, "nearest_neighbours_Å": {"Ni–Ni": 2.43, "Ni–Ge": 2.48}, "neighbours": {"Ni1": "12 Ni at 2.48 Å [anticuboctahedron]", "Ni2": "10 Ni (2 at 2.43, 6 at 2.48 and 2 at 2.52 Å) and 2 Ge at 2.50 Å [anticuboctahedron]", "Ni3": "10 Ni (2 at 2.46, 6 at 2.48 and 2 at 2.49 Å) and 2 Ge at 2.48 Å [anticuboctahedron]", "Ge": "12 Ni (6 at 2.48 and 6 at 2.50 Å) [anticuboctahedron]"}, "lowest_mixture_of_other_formulas": [{"formula": "Ni3Ge", "space_group": "Pm-3m", "share_of_atoms": 0.5, "formation_energy_eV_per_atom": -0.244, "structure_is_from": "the Materials Project"}, {"formula": "Ni", "share_of_atoms": 0.5}], "energy_above_that_mixture_meV_per_atom": 53}, "structure": {"cell": {"a": 4.951, "c": 4.074}, "sites": [["Ni", "1a", 0, 0, 0], ["Ni", "3j", 0.5031, 0.4969, 0], ["Ni", "3k", 0.8344, 0.1656, 0.5], ["Ge", "1d", "1/3", "2/3", 0.5]], "relaxed_in": "r²SCAN", "before_relaxation": {"source": "a calculated one from the Alexandria database", "space_group": "P-6m2", "cell": {"a": 5.012, "c": 4.104}, "sites": [["Ni", "1a", 0, 0, 0], ["Ni", "3j", 0.5023, 0.4977, 0], ["Ni", "3k", 0.8344, 0.1656, 0.5], ["Ge", "1d", "1/3", "2/3", 0.5]]}}, "notes_on_the_results": {"notes": ["Another structure of this formula, one from Alexandria in space group Fm-3m, lies 32 meV per atom below the crystal. That structure has a formation energy of −0.101 eV per atom and 10.8 Å³ per atom, and is listed with 8 atoms in its primitive cell. On its own mesh of k-points, that structure's gap is zero in r²SCAN."]}, "run_times": {"relaxation_and_ground_state": ["The learned potential PET-OMat, first guess at the structure, which DFT may not use (8 atoms): 7 s on 4 vCPUs (Intel Xeon).", "r²SCAN single point, 4 runs (8 atoms): from 11 s (640 k-points, light settings) to 52 s (1,200 k-points, spin-polarised) on 4 vCPUs (AMD EPYC), summing to 1.7 min.", "r²SCAN single point (16 atoms, 320 k-points, spin-polarised, light settings): 10 s on 16 vCPUs (AMD EPYC).", "r²SCAN relaxation, 4 runs (spin-polarised): from 17 s (8 atoms, 576 k-points, 6 steps) to 58 s (16 atoms, 600 k-points, 4 steps) on 16 vCPUs (AMD EPYC), summing to 2.4 min.", "r²SCAN single point, 4 runs (8 atoms, 640 k-points, spin-polarised, light settings): 56 s to 5.6 min each on 4 vCPUs (AMD EPYC), summing to 14 min.", "r²SCAN single point, 5 runs (16 atoms, 320 k-points, spin-polarised, light settings): 30 s to 4.2 min each on 16 vCPUs (AMD EPYC), summing to 12 min.", "r²SCAN single point with band energies (8 atoms, 1,200 k-points, bands at 209 k-points, spin-polarised): 25 s on 16 vCPUs (AMD EPYC).", "Together these used 5.0 vCPU-hours."]}}